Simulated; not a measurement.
{"formula": "Zr2Rh2Ga3", "space_group": "C2/m", "property": "Bader charges", "method": {"name": "r²SCAN, with Bader's analysis of the density", "program": "our DFT code", "known_error": "In our tests on over 100 crystals, our DFT code's and VASP's mean charges of an element differed by 0.01 e in the median, and by about 0.3 e at most, in perchlorates, where our DFT code's match a calculation with all the electrons."}, "notes": ["Sites are numbered by element in the order of the structure's list, and are given only where an element's atoms differ by 0.05 e or more.", "A Bader charge is not an oxidation state: in a salt it's usually smaller, and in an alloy it also counts how the atoms share the space.", "Our own script averages the atoms' charges, and gives any maximum of the density on a bond between two like atoms of a non-metal or metalloid to those atoms.", "Electrons between the atoms, as in an electride, count as an atom's unless the density has a maximum there."], "values": {"mean_charges_e": {"Zr": 1.61, "Rh": -1.42, "Ga": -0.13}, "charges_of_unlike_sites_e": {"Ga1": 0.07, "Ga2": -0.22}, "mean_basin_volumes_Å3": {"Zr": 14.5, "Rh": 20.7, "Ga": 15.7}}, "structure": {"cell": {"a": 9.529, "b": 4.187, "c": 6.335, "beta": 111.83}, "sites": [["Zr", "4i", 0.3482, 0, 0.225], ["Rh", "4i", 0.358, 0, 0.7944], ["Ga", "2a", 0, 0, 0], ["Ga", "4i", 0.1154, 0, 0.4449]], "relaxed_in": "r²SCAN", "starting_structure": "a calculated one from the Alexandria database"}, "ground_state": {"method": "r²SCAN", "program": "our DFT code", "energy_above_hull_meV_per_atom": 50, "magnetic_order": "none"}, "run_times": {"this_property": ["Our DFT code, r²SCAN single point with Bader charges (7 atoms, 800 k-points): 16 s on 16 vCPUs (AMD EPYC)."]}}